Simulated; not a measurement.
{"formula": "SmRe4Si2", "space_group": "P4_2/mnm", "property": "electric field gradients and quadrupole couplings", "method": {"name": "r²SCAN", "program": "our DFT code", "known_error": "In our tests on 74 crystals, 83 quadrupole couplings of various elements lay typically 10% from the measured ones, and within 25% four times in five, though small ones can be far off."}, "notes": ["The gradients are for atoms at rest. Vzz is the tensor's principal value of largest size. A coupling is the size of eQVzz/h, for the isotope's tabulated quadrupole moment Q (Stone, IAEA, INDC(NDS)-0833, 2021). The gradients are calculated with harder PAW data than usual, which can change the gradients at elements other than Re by about a tenth.", "Spin–orbit coupling is left out, which can move the gradients at and beside Re. In our tests it moved some heavy elements' by next to nothing, and Bi's in Bi₂Se₃ by over half.", "In our tests on five metals of lanthanides with 4f in the core, each relaxed in both codes, our DFT code's and VASP's gradients at atoms other than the lanthanide and Pt differed by up to a quarter, and small ones and their asymmetries by more.", "Any hyperfine field from the 4f moments of Sm is left out.", "The remaining notes are on the crystal's structure and ground state.", "A real form can lie above another if it is made at high pressure or temperature. DFT can also misrank two forms, as r²SCAN puts rutile above anatase, and hcp Co above bcc.", "Sm is calculated as trivalent, with its 4f electrons held in the core, so their moment and levels are left out. Its PAW file is pslibrary's, regenerated with an added f projector that was set by agreement with VASP.", "The ground state's values with spin–orbit coupling are our DFT code's without it, plus the changes that VASP finds in r²SCAN, since our DFT code can't add it with our PAW files that hold 4f electrons in the core."], "caution": "Some of these results are doubtful; see the notes after them.", "values": {"sites": {"Sm": {"Vzz_1e21_V_per_m2": null}, "Re": {"Vzz_1e21_V_per_m2": 6.59, "asymmetry": 0.89, "Vzz_axis": "at right angles to c", "isotope": "187Re", "quadrupole_coupling_size_MHz": 309, "highest_NQR_line_MHz": 83.3}, "Si": {"Vzz_1e21_V_per_m2": 1.94, "asymmetry": 0.57}}}, "structure": {"cell": {"a": 7.407, "c": 4.125}, "sites": [["Sm", "2a", 0, 0, 0], ["Re", "8i", 0.1576, 0.5929, 0], ["Si", "4f", 0.2903, 0.2903, 0]], "relaxed_in": "r²SCAN", "starting_structure": "a calculated one from the Materials Project"}, "ground_state": {"method": "r²SCAN", "program": "our DFT code", "energy_above_hull_meV_per_atom": 18, "magnetic_order_without_4f_moments": "none"}, "notes_on_the_results": {"notes": ["In 10²¹ V/m², Vzz comes out as +5.01 (asymmetry 0.12) at Sm. That isn't given as a value, since the 4f electrons are frozen as a round shell, which leaves out their own gradient.", "By Löwdin's projections, Re's d orbitals hold 6.04 electrons, and dxy + dx²−y² − (dxz + dyz)/2 − dz² is −0.12, with z along the axis of Vzz. These counts move charge from anions to cations, so they compare only between sites with like neighbours, and to about 0.03 electron. A positive imbalance makes Vzz more positive, but uneven p orbitals, which aren't counted, often outweigh it.", "At Si, a coarser mesh of k-points may change the gradient by up to a quarter, or by 0.04 × 10²¹ V/m² where it is small.", "Where the asymmetry is near 1, Vzz's sign and axis say little.", "The remaining notes are on the crystal's structure and ground state.", "The crystal lies 18 meV per atom above another structure of this formula, one built by analogy with a form of NdRe₄Si₂, in space group Pnnm."]}, "run_times": {"this_property": ["Our DFT code, r²SCAN single point with electric field gradients (14 atoms, 792 k-points, 800 eV cutoff): 31 s on 16 vCPUs (AMD EPYC).", "Our DFT code, r²SCAN single point with electric field gradients (14 atoms, 384 k-points, 800 eV cutoff): 89 s on 4 vCPUs (AMD EPYC).", "Our DFT code, r²SCAN single point (14 atoms, 384 k-points): 32 s on 4 vCPUs (AMD EPYC).", "Together these used 16 vCPU-minutes."]}}